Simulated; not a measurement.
{"formula": "La4Pd10In21", "space_group": "C2/m", "property": "relaxed structure and formation energy", "method": {"name": "r²SCAN", "program": "dft", "known_error": "On alloys and other crystals with few anions or none in our tests, it missed measured formation enthalpies by 0.05 eV per atom and volumes by 1.5% on average. Its competing phases and elements may have used any of our builds. Put on one zero, their energies agreed within 0.13 meV per atom in nine of ten, but about one magnetic run in fifty ended in another state."}, "notes": ["A learned potential took the relaxation's first steps, and DFT finished it. No distortion of lower symmetry was looked for, except any that an order of spins or orbitals brings, so the crystal may be unstable against one.", "The hull is built from a list of measured and predicted phases of these elements, in the same method. Most of those were relaxed by a learned potential and then loosely by DFT, which in a few left the potential's cell as it was.", "In our tests the cohesive energies of 22 transition metals missed by 0.4 eV per atom on average, and a compound carries its elements' errors in proportion.", "The states at the Fermi level are averaged over about 0.1 eV.", "A label such as La1 counts that element's sites, in the structure's order.", "The formation energy is relative to double hcp La, fcc Pd (ferromagnetic in r²SCAN, unlike the real metal; the moments lower that metal by about 10 meV per Pd atom) and tetragonal In.", "Our list of phases has no other structure of this formula, so none was compared."], "values": {"formation_energy_eV_per_atom": -0.649, "energy_above_hull_meV_per_atom": 0, "cohesive_energy_eV_per_atom": 3.71, "band_gap_eV": 0.0, "states_at_fermi_level_per_eV_per_atom": 0.31, "unenhanced_sommerfeld_coefficient_mJ_per_K2_per_mol_of_atoms": 0.74, "density_g_per_cm3": 8.79, "volume_Å3_per_atom": 21.75, "magnetic_order": "none", "dimensions_of_bonding": 3, "is_polar": false, "nearest_neighbours_Å": {"Pd–In": 2.67, "La–In": 3.22}, "neighbours": {"La1 and La2": "11 In at 3.22 to 3.90 Å and 4 Pd at 3.34 to 3.53 Å", "Pd1 and Pd2": "7 In at 2.70 to 2.91 Å, 1 Pd at 3.17 Å and 2 La at 3.34 to 3.42 Å", "Pd3": "7 In at 2.67 to 2.87 Å and 2 La at 3.46 Å", "Pd4": "8 In at 2.76 to 3.13 Å and 2 La at 3.53 Å", "Pd5": "9 In at 2.81 to 2.90 Å", "In1": "4 Pd at 2.81 Å and 8 In (2 at 2.95, 2 at 2.99 and 4 at 3.25 Å)", "In2 and In4": "3 Pd at 2.76 to 2.90 Å, 7 In at 2.95 to 3.50 Å and 2 La at 3.22 to 3.23 Å", "In3": "4 Pd (1 at 2.70, 2 at 2.76 and 1 at 2.77 Å), 5 In (2 at 3.11, 1 at 3.14 and 2 at 3.20 Å) and 1 La at 3.37 Å", "In5 and In8": "4 Pd at 2.80 to 2.92 Å, 5 In at 3.14 to 3.31 Å and 3 La at 3.35 to 3.55 Å", "In6 and In7": "3 Pd at 2.77 to 2.83 Å, 6 In at 3.06 to 3.56 Å and 3 La at 3.29 to 3.44 Å", "In9": "3 Pd (1 at 2.67, 1 at 2.84 and 1 at 2.86 Å), 10 In at 3.25 to 3.56 Å and 2 La at 3.89 and 3.90 Å", "In10": "5 Pd (1 at 2.81, 2 at 2.88 and 2 at 2.91 Å), 6 In at 3.16 to 3.38 Å and 2 La at 3.59 and 3.60 Å", "In11": "4 Pd (1 at 2.83, 2 at 2.84 and 1 at 3.13 Å), 6 In at 2.99 to 3.26 Å and 1 La at 3.44 Å"}, "lowest_mixture_of_other_formulas": [{"formula": "LaPd2In4", "space_group": "Pnma", "share_of_atoms": 0.533, "formation_energy_eV_per_atom": -0.688, "structure_is_by_analogy": true}, {"formula": "Pd2In3", "space_group": "P-3m1", "share_of_atoms": 0.238, "formation_energy_eV_per_atom": -0.556, "structure_is_from": "the Materials Project"}, {"formula": "LaPdIn4", "space_group": "Cmcm", "share_of_atoms": 0.229, "formation_energy_eV_per_atom": -0.636, "structure_is_by_analogy": true}], "energy_above_that_mixture_meV_per_atom": -5}, "measured": ["Measured at an unlisted temperature: a = 23.143 Å, b = 4.547 Å, c = 17.167 Å and β = 124.82° (Zaremba et al., Zeitschrift für anorganische und allgemeine Chemie 629, 434, 2003; COD 1536972). The relaxed volume is 2.7% larger. In the measured cell, the relaxed fractional coordinates put every atom within 0.08 Å of its measured place.", "Measured: volume 21.19 Å³/atom (diffraction)."], "structure": {"cell": {"a": 23.424, "b": 4.557, "c": 17.355, "beta": 124.7}, "sites": [["La", "4i", 0.2708, 0, 0.6748], ["La", "4i", 0.3784, 0, 0.1676], ["Pd", "4i", 0.005, 0, 0.6867], ["Pd", "4i", 0.154, 0, 0.3884], ["Pd", "4i", 0.2502, 0, 0.8847], ["Pd", "4i", 0.366, 0, 0.3961], ["Pd", "4i", 0.4755, 0, 0.8899], ["In", "2a", 0, 0, 0], ["In", "4i", 0.0416, 0, 0.8685], ["In", "4i", 0.1013, 0, 0.4965], ["In", "4i", 0.1146, 0, 0.204], ["In", "4i", 0.1288, 0, 0.6957], ["In", "4i", 0.2018, 0, 0.0015], ["In", "4i", 0.2502, 0, 0.2066], ["In", "4i", 0.3, 0, 0.4971], ["In", "4i", 0.3843, 0, 0.9482], ["In", "4i", 0.4355, 0, 0.7037], ["In", "4i", 0.4917, 0, 0.408]], "relaxed_in": "r²SCAN", "before_relaxation": {"source": "a measured one from the Crystallography Open Database", "space_group": "C2/m", "cell": {"a": 23.143, "b": 4.547, "c": 17.167, "beta": 124.82}, "sites": [["La", "4i", 0.272, 0, 0.677], ["La", "4i", 0.3783, 0, 0.166], ["Pd", "4i", 0.0045, 0, 0.6874], ["Pd", "4i", 0.1528, 0, 0.3867], ["Pd", "4i", 0.252, 0, 0.8867], ["Pd", "4i", 0.3644, 0, 0.3936], ["Pd", "4i", 0.4752, 0, 0.8871], ["In", "2a", 0, 0, 0], ["In", "4i", 0.0411, 0, 0.8714], ["In", "4i", 0.1004, 0, 0.4983], ["In", "4i", 0.1133, 0, 0.1992], ["In", "4i", 0.13, 0, 0.698], ["In", "4i", 0.2009, 0, 0.001], ["In", "4i", 0.2484, 0, 0.204], ["In", "4i", 0.3002, 0, 0.4962], ["In", "4i", 0.3881, 0, 0.9505], ["In", "4i", 0.4362, 0, 0.7038], ["In", "4i", 0.4907, 0, 0.4076]]}}, "notes_on_the_results": {"notes": ["The relaxed crystal is itself among the listed phases, one from the Materials Project, and the Materials Project or the COD lists a sample in its space group.", "No lower state came from starting with parallel spins."]}, "run_times": {"relaxation_and_ground_state": ["The learned potential PET-MAD, first guess at the structure, which DFT may not use (35 atoms): 9 s on 4 vCPUs (Intel Xeon).", "r²SCAN single point, 5 runs (35 atoms): from 16 s (54 k-points, light settings) to 44 s (135 k-points) on 16 vCPUs (AMD EPYC), summing to 2.3 min.", "r²SCAN relaxation (35 atoms, 54 k-points, 5 steps): 51 s on 16 vCPUs (AMD EPYC).", "r²SCAN single point with band energies (35 atoms, 81 k-points, bands at 114 k-points): 77 s on 16 vCPUs (AMD EPYC).", "Together these used 71 vCPU-minutes."]}}